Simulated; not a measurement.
{"material": "amorphous Hf₀.₆P₀.₄O₂.₂ on Si", "family": "amorphous insulators on silicon, germanium and other cubic channels", "design": {"channel": "Si", "host": "Hf", "guest": "P", "share": 0.4, "nitrogen": 0}, "what": "one periodic stack of amorphous Hf₀.₆P₀.₄O₂.₂ and Si(001), with two interfaces", "formula": "Hf21O93P14Si88", "method": "A stack is periodic, with two abrupt interfaces on Si(001), and has no native oxide, interlayer, hydrogen or fixed charge. The insulator has just enough extra anions to take the electrons of the faces' cut bonds. The insulator was melted and quenched between the faces by the learned potential PET-MAD, with every mass set to 25 u, under restraints that keep the channel whole, its back bonds free of anions, the anions apart and the film unpolarised. Then r²SCAN relaxed it for up to about eight steps at one k-point, with the channel's inner planes held, and lined up the two sides by the potentials at their atoms. The insulator's edges are medians over 6 cells of the glass alone, which PET-MAD quenched and r²SCAN relaxed. They are from PBE0 with 1/ε∞ of exact exchange, in one snapshot of PET-MAD's zero-point and 300 K vibrations. The channel's edges are HSE06's at r²SCAN's lattice, with the valence edge raised as spin–orbit coupling raises r²SCAN's. The code is our DFT code, but for the channel's lattice and spin–orbit shift and the glass's ε∞, which are VASP's.", "check_against_measurements": {"summary": "This method failed its check, against internal photoemission from one group on 12 channels and photoemission from seven groups on silicon. Between channels, a change in the insulator's conduction edge over the channel's valence edge was 0.68 eV off (root mean square), where 0.5 was allowed and predicting no change gives 0.70. A change of insulator was 0.69 eV off for electrons, against 0.64, and 0.87 for holes, against 0.92. Without silica, both were about twice as far off as predicting no change. Against internal photoemission, the conduction edges of insulators other than silica lay 0.5 eV too low on silicon, on average, and 0.5 eV too high on germanium. Barriers for holes were 0.7 eV too high on average, and Al₂O₃'s and HfO₂'s on silicon 0.9 to 2.3 eV too high. Nine of the alloy channels weren't compared, SiGe among them. The channel's gap, which the barrier for electrons subtracts, is unchecked, as are the density, the permittivity and the bonds.", "properties": {}}, "caveats": ["The potential feels no long-range field, and it sets where the ions near the interface end up, and so the interface's dipole. Melting eight pairs again in r²SCAN moved their mean barriers by up to 0.7 eV, and the standard errors leave that out.", "A stack has a gap if r²SCAN gives it over 0.3 eV at its one k-point. The others are averaged in, and the mean is unsound if they are the majority.", "By our own rule, a cell is partly crystallised if its cations' strongest Bragg peak is over half a perfect crystal's. Glassy ones have 0.15 to 0.4 of it, and some lie between.", "The hybrid's gaps of these glasses can miss those of real films by about 2 eV either way. Silica's is 9.9 eV against a measured 8.9 (Afanas'ev and Stesmans, 2000)."], "against_photoemission": "This very pair wasn't compared. In the check's HfO₂ on Si, the insulator's conduction edge over the channel's valence edge is 0.65 eV below the median of 3 series of measurements (whose values span 0.1 eV), and the barrier for holes is 1.12 eV above the median of 6 series of measurements (whose values span 0.6 eV). In the check's Hf₀.₇Si₀.₃O₂ on Si, the insulator's conduction edge over the channel's valence edge is 0.37 eV below the median of 2 series of measurements (whose values span 0.5 eV), and the barrier for holes is 1.20 eV above the median of 2 series of measurements (whose values span 0.6 eV). In the check's Hf₀.₉Si₀.₁O₂ on Si, the insulator's conduction edge over the channel's valence edge is 0.25 eV below one group's measured value, and the barrier for holes is 0.63 eV above one group's measured value. This design may miss by another amount.", "this_stack": {"electron_barrier_ev": 2.185, "hole_barrier_ev": 4.267, "r2scan_gap_at_one_k_point_ev": 1.267}, "mean_of_all_stacks": {"electron_barrier_ev": 2.097, "hole_barrier_ev": 4.358, "percent_with_a_gap": 60.0}, "partly_crystallised": false, "strongest_bragg_peak_of_the_cations": 0.22, "mean_atom_of_the_channel_faces": {"bonds_to_insulator_anions": 2.125, "bonds_to_insulator_cations": 0.0, "bonds_along_the_face": 0.0, "share_with_under_four_bonds": 0.0}, "largest_force_left_ev_angstrom": 0.939, "quench_ps": 14.1, "structure_from_learned_potential": {"lattice_angstrom": [[10.88, 0.0, 0.0], [0.0, 10.88, 0.0], [0.0, 0.0, 30.95]], "sites_fractional": [["Si", 1.0, 0.0124, 0.4304], ["Si", 0.2103, 0.2175, 0.445], ["Si", 0.0152, 0.5178, 0.4369], ["Si", 0.2163, 0.7285, 0.4433], ["Si", 0.5149, 0.0247, 0.4246], ["Si", 0.7288, 0.2266, 0.4351], ["Si", 0.5007, 0.511, 0.4394], ["Si", 0.7146, 0.7175, 0.4467], ["Si", 0.1256, 0.3722, 0.3971], ["Si", 0.3589, 0.1333, 0.3935], ["Si", 0.1175, 0.866, 0.3947], ["Si", 0.3627, 0.6255, 0.3977], ["Si", 0.6181, 0.3759, 0.3964], ["Si", 0.8702, 0.13, 0.3887], ["Si", 0.6264, 0.8641, 0.3957], ["Si", 0.8669, 0.6274, 0.3981], ["Si", 0.0021, 0.2547, 0.3501], ["Si", 0.2446, 0.9948, 0.3516], ["Si", 0.9922, 0.7454, 0.3514], ["Si", 0.2487, 0.4965, 0.3522], ["Si", 0.4956, 0.2513, 0.3513], ["Si", 0.7467, 0.9935, 0.3504], ["Si", 0.4945, 0.7455, 0.3525], ["Si", 0.7477, 0.4991, 0.3529], ["Si", 0.125, 0.125, 0.3076], ["Si", 0.375, 0.375, 0.3076], ["Si", 0.125, 0.625, 0.3076], ["Si", 0.375, 0.875, 0.3076], ["Si", 0.625, 0.125, 0.3076], ["Si", 0.875, 0.375, 0.3076], ["Si", 0.625, 0.625, 0.3076], ["Si", 0.875, 0.875, 0.3076], ["Si", 0.0, 0.0, 0.2636], ["Si", 0.25, 0.25, 0.2636], ["Si", 0.0, 0.5, 0.2636], ["Si", 0.25, 0.75, 0.2636], ["Si", 0.5, 0.0, 0.2636], ["Si", 0.75, 0.25, 0.2636], ["Si", 0.5, 0.5, 0.2636], ["Si", 0.75, 0.75, 0.2636], ["Si", 0.125, 0.375, 0.2197], ["Si", 0.375, 0.125, 0.2197], ["Si", 0.125, 0.875, 0.2197], ["Si", 0.375, 0.625, 0.2197], ["Si", 0.625, 0.375, 0.2197], ["Si", 0.875, 0.125, 0.2197], ["Si", 0.625, 0.875, 0.2197], ["Si", 0.875, 0.625, 0.2197], ["Si", 0.0, 0.25, 0.1758], ["Si", 0.25, 0.0, 0.1758], ["Si", 0.0, 0.75, 0.1758], ["Si", 0.25, 0.5, 0.1758], ["Si", 0.5, 0.25, 0.1758], ["Si", 0.75, 0.0, 0.1758], ["Si", 0.5, 0.75, 0.1758], ["Si", 0.75, 0.5, 0.1758], ["Si", 0.125, 0.125, 0.1318], ["Si", 0.375, 0.375, 0.1318], ["Si", 0.125, 0.625, 0.1318], ["Si", 0.375, 0.875, 0.1318], ["Si", 0.625, 0.125, 0.1318], ["Si", 0.875, 0.375, 0.1318], ["Si", 0.625, 0.625, 0.1318], ["Si", 0.875, 0.875, 0.1318], ["Si", 0.0071, 0.9962, 0.0898], ["Si", 0.2519, 0.2473, 0.0855], ["Si", 0.0049, 0.5013, 0.0858], ["Si", 0.2457, 0.7535, 0.0874], ["Si", 0.4988, 0.0067, 0.0863], ["Si", 0.7468, 0.2522, 0.0892], ["Si", 0.5025, 0.5033, 0.0858], ["Si", 0.753, 0.7454, 0.0866], ["Si", 0.1327, 0.377, 0.0408], ["Si", 0.3761, 0.1272, 0.0374], ["Si", 0.1365, 0.8891, 0.0432], ["Si", 0.3918, 0.6525, 0.0462], ["Si", 0.6328, 0.3773, 0.0421], ["Si", 0.8841, 0.1305, 0.0512], ["Si", 0.6344, 0.8843, 0.0457], ["Si", 0.882, 0.6253, 0.0396], ["Si", 0.99, 0.2507, 0.0014], ["Si", 0.3023, 0.9998, 0.9759], ["Si", 0.9844, 0.7876, 0.0009], ["Si", 0.2521, 0.4571, 0.9825], ["Si", 0.4848, 0.2869, 0.9955], ["Si", 0.7821, 0.9978, 0.0065], ["Si", 0.4977, 0.7899, 0.9992], ["Si", 0.7899, 0.463, 0.9977], ["O", 0.7798, 0.8944, 0.8235], ["Hf", 0.6798, 0.1719, 0.9171], ["O", 0.4901, 0.0295, 0.6123], ["P", 0.4863, 0.8963, 0.596], ["O", 0.1956, 0.1977, 0.7834], ["Hf", 0.9349, 0.9403, 0.6252], ["Hf", 0.1327, 0.5427, 0.5801], ["O", 0.4125, 0.896, 0.7496], ["O", 0.4551, 0.9167, 0.5431], ["O", 0.9494, 0.4436, 0.4752], ["P", 0.8544, 0.5716, 0.8316], ["O", 0.7381, 0.5869, 0.8044], ["O", 0.2736, 0.2262, 0.5933], ["O", 0.6008, 0.822, 0.5965], ["O", 0.1326, 0.7203, 0.5671], ["Hf", 0.9291, 0.4191, 0.6892], ["Hf", 0.6961, 0.6367, 0.5509], ["O", 0.2643, 0.9893, 0.8225], ["O", 0.3642, 0.742, 0.8966], ["O", 0.0894, 0.091, 0.8838], ["O", 0.303, 0.1186, 0.9431], ["O", 0.274, 0.2678, 0.8568], ["O", 0.2224, 0.5378, 0.6324], ["P", 0.4195, 0.2954, 0.6997], ["O", 0.774, 0.2364, 0.485], ["O", 0.5128, 0.6391, 0.7386], ["O", 0.9784, 0.1805, 0.5174], ["O", 0.8685, 0.9712, 0.8931], ["O", 0.0932, 0.9192, 0.6581], ["O", 0.1184, 0.8621, 0.8751], ["Hf", 0.1788, 0.2269, 0.9125], ["O", 0.2489, 0.6036, 0.971], ["O", 0.8929, 0.9078, 0.9857], ["Hf", 0.6751, 0.6475, 0.9173], ["Hf", 0.1394, 0.1872, 0.5505], ["O", 0.1769, 0.0069, 0.5486], ["O", 0.8828, 0.4292, 0.8288], ["O", 0.9635, 0.6363, 0.809], ["O", 0.9122, 0.9677, 0.4697], ["O", 0.7294, 0.6058, 0.6183], ["O", 0.3626, 0.8324, 0.6042], ["Hf", 0.3351, 0.0495, 0.7621], ["P", 0.2464, 0.3067, 0.811], ["O", 0.4597, 0.9904, 0.4732], ["Hf", 0.0299, 0.979, 0.9254], ["O", 0.8806, 0.7707, 0.6407], ["O", 0.2582, 0.6054, 0.7593], ["O", 0.9001, 0.9438, 0.5646], ["P", 0.9103, 0.3082, 0.8566], ["O", 0.4858, 0.1456, 0.5337], ["Hf", 0.8425, 0.0553, 0.5199], ["O", 0.4446, 0.4571, 0.4857], ["O", 0.8185, 0.0785, 0.6411], ["O", 0.7462, 0.4729, 0.5349], ["O", 0.3937, 0.4052, 0.9866], ["O", 0.2657, 0.7906, 0.4872], ["O", 0.6588, 0.0011, 0.5169], ["O", 0.803, 0.2067, 0.5724], ["O", 0.7819, 0.4947, 0.711], ["P", 0.1554, 0.9035, 0.829], ["O", 0.0204, 0.3277, 0.8839], ["O", 0.1964, 0.9137, 0.9512], ["O", 0.0067, 0.1423, 0.6064], ["P", 0.4352, 0.6766, 0.8612], ["O", 0.3517, 0.5972, 0.832], ["O", 0.3678, 0.3534, 0.7902], ["O", 0.6197, 0.1241, 0.4368], ["P", 0.4263, 0.4887, 0.5357], ["O", 0.5074, 0.6008, 0.5448], ["Hf", 0.0068, 0.1494, 0.7673], ["O", 0.2897, 0.516, 0.5423], ["P", 0.8638, 0.6477, 0.6162], ["Hf", 0.1562, 0.5945, 0.8167], ["O", 0.1521, 0.4093, 0.8076], ["O", 0.7371, 0.7399, 0.4974], ["O", 0.0233, 0.8144, 0.727], ["O", 0.5366, 0.5935, 0.8803], ["O", 0.9586, 0.5506, 0.6314], ["O", 0.0687, 0.5147, 0.7099], ["P", 0.7511, 0.9285, 0.8702], ["P", 0.5114, 0.2882, 0.7875], ["O", 0.4756, 0.1491, 0.7888], ["O", 0.142, 0.6091, 0.879], ["O", 0.4909, 0.7672, 0.8283], ["O", 0.8858, 0.0322, 0.7451], ["O", 0.0221, 0.7573, 0.9504], ["O", 0.7351, 0.5106, 0.9523], ["Hf", 0.8893, 0.8707, 0.7691], ["O", 0.5261, 0.3181, 0.7343], ["O", 0.9242, 0.2136, 0.8201], ["O", 0.4694, 0.3789, 0.5623], ["O", 0.1129, 0.1042, 0.4428], ["O", 0.4168, 0.8992, 0.9757], ["O", 0.1156, 0.6196, 0.4545], ["O", 0.7928, 0.2809, 0.8826], ["O", 0.1944, 0.7828, 0.8054], ["Hf", 0.4448, 0.2172, 0.5955], ["O", 0.8838, 0.6685, 0.5674], ["O", 0.7373, 0.0756, 0.9642], ["O", 0.044, 0.3838, 0.5593], ["O", 0.8697, 0.3089, 0.6401], ["O", 0.5761, 0.7137, 0.9643], ["O", 0.9761, 0.2746, 0.7256], ["O", 0.6066, 0.6126, 0.4479], ["Hf", 0.3922, 0.7299, 0.7727], ["O", 0.4831, 0.2826, 0.6557], ["P", 0.522, 0.0217, 0.5166], ["Hf", 0.8825, 0.3547, 0.525], ["Hf", 0.23, 0.5648, 0.6958], ["O", 0.6969, 0.821, 0.8948], ["O", 0.2289, 0.7662, 0.6956], ["Hf", 0.6904, 0.6187, 0.7428], ["O", 0.1783, 0.9837, 0.7285], ["O", 0.2297, 0.2439, 0.4957], ["O", 0.1887, 0.3842, 0.9436], ["O", 0.8314, 0.6106, 0.8772], ["O", 0.5456, 0.2502, 0.948], ["O", 0.3557, 0.175, 0.7114], ["O", 0.0391, 0.1576, 0.9618], ["Hf", 0.2481, 0.8439, 0.549], ["Hf", 0.1924, 0.7191, 0.9248], ["O", 0.7664, 0.7755, 0.7369], ["P", 0.1339, 0.8684, 0.7026], ["P", 0.8737, 0.1888, 0.6157], ["O", 0.8837, 0.3492, 0.9836], ["O", 0.3341, 0.4059, 0.6999], ["O", 0.0407, 0.9566, 0.8056], ["O", 0.659, 0.0384, 0.8729]]}, "structure_after_r2scan": {"lattice_angstrom": [[10.88, 0.0, 0.0], [0.0, 10.88, 0.0], [0.0, 0.0, 30.95]], "sites_fractional": [["Si", 0.0067, 0.017, 0.4281], ["Si", 0.2203, 0.2155, 0.4435], ["Si", 0.0245, 0.5193, 0.4372], ["Si", 0.2239, 0.7298, 0.4424], ["Si", 0.5218, 0.0239, 0.4314], ["Si", 0.7352, 0.2266, 0.4369], ["Si", 0.5135, 0.5174, 0.4397], ["Si", 0.731, 0.718, 0.4427], ["Si", 0.1319, 0.3719, 0.3978], ["Si", 0.368, 0.1271, 0.3954], ["Si", 0.1224, 0.8666, 0.3948], ["Si", 0.3714, 0.6277, 0.3981], ["Si", 0.6238, 0.3756, 0.3979], ["Si", 0.8733, 0.1338, 0.3883], ["Si", 0.6291, 0.8666, 0.3976], ["Si", 0.8748, 0.6227, 0.3964], ["Si", 0.0051, 0.2581, 0.3499], ["Si", 0.2483, 0.996, 0.3516], ["Si", 0.9962, 0.7474, 0.3508], ["Si", 0.2527, 0.4984, 0.3524], ["Si", 0.4982, 0.2512, 0.3522], ["Si", 0.7484, 0.996, 0.3508], ["Si", 0.4987, 0.7491, 0.3524], ["Si", 0.7491, 0.4982, 0.3522], ["Si", 0.125, 0.125, 0.3076], ["Si", 0.375, 0.375, 0.3076], ["Si", 0.125, 0.625, 0.3076], ["Si", 0.375, 0.875, 0.3076], ["Si", 0.625, 0.125, 0.3076], ["Si", 0.875, 0.375, 0.3076], ["Si", 0.625, 0.625, 0.3076], ["Si", 0.875, 0.875, 0.3076], ["Si", 0.0, 0.0, 0.2636], ["Si", 0.25, 0.25, 0.2636], ["Si", 0.0, 0.5, 0.2636], ["Si", 0.25, 0.75, 0.2636], ["Si", 0.5, 0.0, 0.2636], ["Si", 0.75, 0.25, 0.2636], ["Si", 0.5, 0.5, 0.2636], ["Si", 0.75, 0.75, 0.2636], ["Si", 0.125, 0.375, 0.2197], ["Si", 0.375, 0.125, 0.2197], ["Si", 0.125, 0.875, 0.2197], ["Si", 0.375, 0.625, 0.2197], ["Si", 0.625, 0.375, 0.2197], ["Si", 0.875, 0.125, 0.2197], ["Si", 0.625, 0.875, 0.2197], ["Si", 0.875, 0.625, 0.2197], ["Si", 0.0, 0.25, 0.1758], ["Si", 0.25, 0.0, 0.1758], ["Si", 0.0, 0.75, 0.1758], ["Si", 0.25, 0.5, 0.1758], ["Si", 0.5, 0.25, 0.1758], ["Si", 0.75, 0.0, 0.1758], ["Si", 0.5, 0.75, 0.1758], ["Si", 0.75, 0.5, 0.1758], ["Si", 0.125, 0.125, 0.1318], ["Si", 0.375, 0.375, 0.1318], ["Si", 0.125, 0.625, 0.1318], ["Si", 0.375, 0.875, 0.1318], ["Si", 0.625, 0.125, 0.1318], ["Si", 0.875, 0.375, 0.1318], ["Si", 0.625, 0.625, 0.1318], ["Si", 0.875, 0.875, 0.1318], ["Si", 0.005, 0.998, 0.0903], ["Si", 0.254, 0.2439, 0.0872], ["Si", 0.0033, 0.5006, 0.087], ["Si", 0.2429, 0.7551, 0.0868], ["Si", 0.5019, 0.0039, 0.0872], ["Si", 0.744, 0.2532, 0.09], ["Si", 0.4919, 0.5076, 0.0829], ["Si", 0.7498, 0.7467, 0.0879], ["Si", 0.1263, 0.367, 0.0442], ["Si", 0.3776, 0.1221, 0.0404], ["Si", 0.1369, 0.8959, 0.0428], ["Si", 0.3629, 0.6481, 0.0355], ["Si", 0.6268, 0.376, 0.0435], ["Si", 0.8765, 0.1267, 0.052], ["Si", 0.631, 0.8793, 0.0445], ["Si", 0.8761, 0.6254, 0.0429], ["Si", 0.9766, 0.2535, 0.0043], ["Si", 0.2738, 0.9949, 0.9863], ["Si", 0.9869, 0.7799, 0.0059], ["Si", 0.2524, 0.4448, 0.9897], ["Si", 0.4847, 0.2719, 0.9994], ["Si", 0.7842, 0.9882, 0.007], ["Si", 0.4846, 0.7935, 0.9988], ["Si", 0.7801, 0.4682, 0.0015], ["O", 0.7781, 0.8769, 0.8249], ["Hf", 0.669, 0.1566, 0.9183], ["O", 0.4589, 0.0535, 0.6202], ["P", 0.4742, 0.9158, 0.6109], ["O", 0.1818, 0.187, 0.79], ["Hf", 0.0157, 0.9075, 0.6059], ["Hf", 0.1356, 0.5571, 0.5745], ["O", 0.4106, 0.8992, 0.7537], ["O", 0.4772, 0.9188, 0.5539], ["O", 0.9629, 0.4516, 0.4784], ["P", 0.837, 0.5593, 0.8326], ["O", 0.7211, 0.5729, 0.8054], ["O", 0.2819, 0.2445, 0.5935], ["O", 0.5834, 0.8542, 0.6272], ["O", 0.1377, 0.7553, 0.5722], ["Hf", 0.9035, 0.3958, 0.693], ["Hf", 0.7006, 0.6231, 0.5345], ["O", 0.2573, 0.9794, 0.8255], ["O", 0.3544, 0.721, 0.8992], ["O", 0.0915, 0.099, 0.8855], ["O", 0.2624, 0.1227, 0.9553], ["O", 0.2654, 0.2698, 0.8619], ["O", 0.1844, 0.5546, 0.633], ["P", 0.408, 0.2956, 0.7017], ["O", 0.7894, 0.2395, 0.4859], ["O", 0.4959, 0.6337, 0.7386], ["O", 0.994, 0.1842, 0.5172], ["O", 0.8693, 0.9689, 0.8921], ["O", 0.1191, 0.9058, 0.6619], ["O", 0.113, 0.8579, 0.8783], ["Hf", 0.1666, 0.2391, 0.9182], ["O", 0.2759, 0.6014, 0.9911], ["O", 0.8964, 0.8984, 0.986], ["Hf", 0.6604, 0.6434, 0.918], ["Hf", 0.1557, 0.1968, 0.5491], ["O", 0.1896, 0.0069, 0.5518], ["O", 0.8656, 0.4164, 0.8314], ["O", 0.9474, 0.6227, 0.8104], ["O", 0.9149, 0.9736, 0.4663], ["O", 0.7435, 0.6576, 0.5961], ["O", 0.3509, 0.8476, 0.6099], ["Hf", 0.3301, 0.0489, 0.7661], ["P", 0.2294, 0.3002, 0.8159], ["O", 0.4711, 0.9901, 0.4817], ["Hf", 0.0246, 0.9933, 0.9265], ["O", 0.9309, 0.7542, 0.6285], ["O", 0.2383, 0.5883, 0.7615], ["O", 0.9214, 0.9295, 0.5542], ["P", 0.8962, 0.3023, 0.8618], ["O", 0.5084, 0.1469, 0.5408], ["Hf", 0.8555, 0.0565, 0.5183], ["O", 0.4499, 0.4619, 0.4855], ["O", 0.8779, 0.0239, 0.6358], ["O", 0.7516, 0.4577, 0.5329], ["O", 0.3895, 0.3861, 0.9897], ["O", 0.2753, 0.7906, 0.4868], ["O", 0.6747, 0.9958, 0.5219], ["O", 0.8295, 0.1852, 0.5766], ["O", 0.7534, 0.464, 0.7173], ["P", 0.1486, 0.8939, 0.8313], ["O", 0.0048, 0.33, 0.8893], ["O", 0.1791, 0.9101, 0.9511], ["O", 0.0437, 0.1311, 0.6031], ["P", 0.4175, 0.6557, 0.8613], ["O", 0.3294, 0.5698, 0.8372], ["O", 0.345, 0.349, 0.7919], ["O", 0.6268, 0.1242, 0.4434], ["P", 0.4329, 0.5003, 0.5341], ["O", 0.5151, 0.6137, 0.5416], ["Hf", 0.9913, 0.138, 0.7743], ["O", 0.2991, 0.5383, 0.5414], ["P", 0.8763, 0.6338, 0.6112], ["Hf", 0.1416, 0.5837, 0.8195], ["O", 0.1304, 0.398, 0.813], ["O", 0.7779, 0.7396, 0.4922], ["O", 0.0255, 0.8063, 0.7289], ["O", 0.5278, 0.582, 0.8792], ["O", 0.8845, 0.5302, 0.6436], ["O", 0.0489, 0.4924, 0.7098], ["P", 0.752, 0.9189, 0.8707], ["P", 0.4919, 0.2965, 0.7908], ["O", 0.4657, 0.1555, 0.7932], ["O", 0.1234, 0.6127, 0.8814], ["O", 0.461, 0.7474, 0.8268], ["O", 0.8745, 0.0207, 0.7501], ["O", 0.0284, 0.7178, 0.96], ["O", 0.7211, 0.5176, 0.9569], ["Hf", 0.8832, 0.8546, 0.7689], ["O", 0.5067, 0.3276, 0.7382], ["O", 0.9113, 0.199, 0.8287], ["O", 0.4727, 0.396, 0.5634], ["O", 0.1192, 0.1047, 0.4446], ["O", 0.3956, 0.902, 0.9786], ["O", 0.1226, 0.6228, 0.456], ["O", 0.7798, 0.277, 0.8888], ["O", 0.187, 0.7716, 0.8087], ["Hf", 0.4506, 0.2322, 0.5977], ["O", 0.9475, 0.5935, 0.5698], ["O", 0.7402, 0.0651, 0.9638], ["O", 0.071, 0.3806, 0.5591], ["O", 0.8943, 0.2577, 0.6488], ["O", 0.5542, 0.7201, 0.9606], ["O", 0.9537, 0.2708, 0.7379], ["O", 0.6223, 0.6125, 0.4577], ["Hf", 0.3698, 0.7275, 0.7681], ["O", 0.4812, 0.2899, 0.6597], ["P", 0.5393, 0.0202, 0.5243], ["Hf", 0.9032, 0.3531, 0.5259], ["Hf", 0.2067, 0.5522, 0.6978], ["O", 0.7022, 0.8149, 0.8982], ["O", 0.2409, 0.7617, 0.7084], ["Hf", 0.6731, 0.6033, 0.7437], ["O", 0.1735, 0.98, 0.7349], ["O", 0.249, 0.2417, 0.4942], ["O", 0.1867, 0.4085, 0.9453], ["O", 0.8152, 0.5984, 0.8782], ["O", 0.5358, 0.2278, 0.9512], ["O", 0.3488, 0.1741, 0.7141], ["O", 0.0197, 0.1663, 0.9621], ["Hf", 0.2714, 0.8523, 0.5478], ["Hf", 0.1811, 0.7241, 0.9251], ["O", 0.7651, 0.7518, 0.738], ["P", 0.1399, 0.8639, 0.7078], ["P", 0.9073, 0.1504, 0.6172], ["O", 0.8773, 0.3579, 0.9874], ["O", 0.3152, 0.4007, 0.6988], ["O", 0.0318, 0.9431, 0.809], ["O", 0.6563, 0.0257, 0.8726]]}, "definitions": "The barrier for holes is the channel's valence edge less the insulator's, and that for electrons is the insulator's conduction edge less the channel's. By our own rule, the glass's valence edge passes over one filled level for every 20 anions, which in oxides usually puts it 0.2 to 0.7 eV under the highest, and with nitrogen can put it further. Its conduction edge passes over up to as many empty levels that are spread over fewer than ten atoms.", "run_times": ["r²SCAN and HSE06 on the channel's crystal in our DFT code (8 atoms): 26 s on 16 vCPUs (Intel Xeon).", "melt, quench and vibrations of the glass with PET-MAD, 6 runs (96 atoms): 1,953 to 2,842 s each on 4 vCPUs (AMD EPYC).", "r²SCAN relaxation of the glass in our DFT code, 6 runs (96 atoms): 174 to 412 s each on 16 vCPUs (AMD EPYC, Intel Xeon).", "levels of the glass in our DFT code, once with HSE06 and twice with dielectric-dependent PBE0, 6 runs (96 atoms): 383 to 641 s each on 16 vCPUs (AMD EPYC, Intel Xeon).", "melt and quench of the insulator on the channel with PET-MAD, 10 runs (216 atoms): 699 to 1,502 s each on 16 vCPUs (AMD EPYC, Intel Xeon).", "r²SCAN relaxation of the stack in our DFT code, 10 runs (216 atoms): 139 to 702 s each on 16 vCPUs (AMD EPYC, Intel Xeon)."]}